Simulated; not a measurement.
{"formula": "CsCdCrCl6", "space_group": "P312", "property": "electric field gradients and quadrupole couplings", "method": {"name": "r²SCAN+U+rVV10 (U = 1 eV on Cr)", "program": "dft", "known_error": "In our tests on 74 crystals, none a known magnet or with a U, 83 quadrupole couplings lay typically 10% from the measured ones, but small ones can be far off, and in four salts with nearly degenerate d orbitals Fe's Mössbauer splittings were mostly 1.6 to 3 times too large."}, "notes": ["The gradients are for atoms at rest. Vzz is the tensor's principal value of largest size. A coupling is the size of eQVzz/h, for the isotope's tabulated quadrupole moment Q (Stone, IAEA, INDC(NDS)-0833, 2021).", "The gradients are those of the magnetic state, whose order, uneven filling of the orbitals or slight distortion can give a site a gradient or an asymmetry that the structure's symmetry forbids. Where it makes a site's atoms differ, the largest is given. An NQR line leaves out the hyperfine field of that order, which would split it.", "The remaining notes are on the crystal's structure and ground state.", "In our tests on five chlorides and bromides, the gap in r²SCAN with a U was up to 1.5 eV too narrow.", "r²SCAN+U+rVV10 can choose the wrong magnetic order, or give one to a crystal that really has none."], "caution": "Some of these results are doubtful; see the notes after them.", "values": {"sites": {"Cs": {"Vzz_1e21_V_per_m2": -7.85, "asymmetry": 0.0, "isotope": "133Cs", "quadrupole_coupling_size_MHz": 0.651, "highest_NQR_line_MHz": 0.14}, "Cd": {"Vzz_1e21_V_per_m2": 2.46, "asymmetry": 0.0}, "Cr": {"Vzz_1e21_V_per_m2": 0.0}, "Cl": {"Vzz_1e21_V_per_m2": 10.1, "asymmetry": 1.0, "isotope": "35Cl", "quadrupole_coupling_size_MHz": 20.0, "highest_NQR_line_MHz": 11.5}}}, "structure": {"cell": {"a": 6.476, "c": 7.707}, "sites": [["Cs", "1a", 0, 0, 0], ["Cd", "1d", "1/3", "2/3", 0.5], ["Cr", "1f", "2/3", "1/3", 0.5], ["Cl", "6l", 0.3796, 0.0301, 0.3197]], "relaxed_in": "r²SCAN+U+rVV10 (U = 1 eV on Cr)", "starting_structure": "a calculated one from the Alexandria database"}, "ground_state": {"method": "r²SCAN+U+rVV10", "program": "dft", "energy_above_hull_meV_per_atom": 47, "magnetic_order": "antiferromagnetic"}, "notes_on_the_results": {"notes": ["By Löwdin's projections, Cl's p orbital along the axis of Vzz holds 1.73 electrons, and the two across it 1.90 each on average. These counts move charge from anions to cations, so they compare only between sites with like neighbours, and to about 0.03 electron. In our tests an imbalance of under 0.2 electron followed the gradient poorly.", "At Cr, Vzz is under 0.005 in size, and is counted as zero.", "Where the asymmetry is near 1, Vzz's sign and axis say little."]}, "run_times": {"this_property": ["r²SCAN+U+rVV10 single point with electric field gradients (18 atoms, 96 k-points, spin-polarised): 84 s on 16 vCPUs (Intel Xeon).", "r²SCAN+U+rVV10 single point (18 atoms, 96 k-points, spin-polarised): 79 s on 16 vCPUs (Intel Xeon).", "Together these used 43 vCPU-minutes."]}}